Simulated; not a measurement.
{"formula": "LiAcOBr2", "space_group": "P4/nmm", "property": "Bader charges", "method": {"name": "r²SCAN, with Bader's analysis of the density", "program": "our DFT code", "known_error": "In our tests on over 100 crystals, our DFT code's and VASP's mean charges of an element differed by 0.01 e in the median, and by about 0.3 e at most, in perchlorates, where our DFT code's match a calculation with all the electrons."}, "notes": ["Sites are numbered by element in the order of the structure's list, and are given only where an element's atoms differ by 0.05 e or more.", "A Bader charge is not an oxidation state: in a salt it's usually smaller, and in an alloy it also counts how the atoms share the space.", "Our own script averages the atoms' charges, and gives any maximum of the density on a bond between two like atoms of a non-metal or metalloid to those atoms.", "The values leave out spin–orbit coupling.", "The remaining notes are on the crystal's structure and ground state.", "The gap in r²SCAN is typically 20 to 30% too narrow, by our tests.", "With spin–orbit coupling a gap in r²SCAN is usually too narrow, so it needn't be nearer the real one than the gap without."], "values": {"mean_charges_e": {"Li": 0.92, "Ac": 2.23, "O": -1.44, "Br": -0.85}, "charges_of_unlike_sites_e": {"Br1": -0.81, "Br2": -0.9}, "mean_basin_volumes_Å3": {"Li": 4.2, "Ac": 22.8, "O": 13.9, "Br": 38.4}}, "structure": {"origin_choice": 2, "cell": {"a": 4.229, "c": 13.166}, "sites": [["Li", "2c", 0.25, 0.25, 0.4123], ["Ac", "2c", 0.25, 0.25, 0.9025], ["O", "2a", 0.75, 0.25, 0], ["Br", "2c", 0.25, 0.25, 0.2129], ["Br", "2c", 0.25, 0.25, 0.6046]], "relaxed_in": "r²SCAN", "starting_structure": "a calculated one from the Alexandria database"}, "ground_state": {"method": "r²SCAN", "program": "our DFT code", "energy_above_hull_meV_per_atom": 33, "magnetic_order": "none"}, "run_times": {"this_property": ["Our DFT code, r²SCAN single point with Bader charges (10 atoms, 243 k-points): 19 s on 4 vCPUs (Intel Xeon)."]}}